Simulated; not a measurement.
{"molecule": "MoCl(CO)2", "what": "How dicarbonylchloromolybdenum ionises, takes up an electron and breaks into ions, in the gas", "formula": "C2ClMoO2", "ligands": {"CO": "carbonyl"}, "about": "Each species is calculated as one molecule in vacuum, in its lowest form found. Molecules are chosen to fill series, and some have never been made.", "series": ["The ions of MCl(CO)2, in the gas", "The ions of Mo(CO)2X, in the gas", "The ions of MoClL2 (L neutral), in the gas", "The ions of MoClₙ(CO)2, in the gas", "The ions of MoCl(CO)ₙ, in the gas", "Ions by the loss of Cl from MCl(CO)2, in the gas", "Ions by the loss of X from Mo(CO)2X, in the gas", "Ions by the loss of Cl from MoClL2 (L neutral), in the gas", "Ions by the loss of Cl from MoCl(CO)ₙ, in the gas", "Ions by the loss of CO from MCl(CO)2, in the gas", "Ions by the loss of CO from Mo(CO)2X, in the gas", "Ions by the loss of L from MoClL2 (L neutral), in the gas", "Ions by the loss of CO from MoClₙ(CO)2, in the gas", "Ions by the loss of CO from MoCl(CO)ₙ, in the gas"], "method": {"program": "PySCF 2.15.1, with density fitting. Our own code converges most of its orbitals, by direct minimisation, moves the atoms, and does some of its sums in a faster order.", "structures": "Relaxed in ωB97X-D3(BJ) and def2-TZVP (def2-SVP on C and H past 12 atoms), with core potentials beyond Kr, and with diffuse s and p functions for an anion. Differences of its forces gave the harmonic vibrations. Hirshfeld's charges and spins rest on spherical, spin-restricted Hartree–Fock atoms in their ground configurations, with fractional fillings.", "search": "A neutral's shapes, conformers and spins were searched with the learned potential OrbMol-v2, and then with DFT. Each ion was relaxed in its likely spins, first in def2-SVP, from the neutral's structure, from forms that the potential proposed and, with up to 8 atoms, from stretched and bent ones. It's the lowest form that any start reached, even if its bonds changed. Other isomers weren't searched for, and may lie lower.", "energies": "Differences of single points on those structures, with all electrons and scalar relativity (X2C), in x2c-TZVPPall with diffuse s, p and d functions (on H, x2c-TZVPall with a diffuse s). Each electronic state is the lowest found in ωB97X-D3(BJ), and the other methods start from it. Open shells are unrestricted, and so is a singlet where that was found to lower it. The main method is ωB97M-V, whose VV10 term is added after convergence, and B2GP-PLYP is a double hybrid. Each species has the spin that is lowest in ωB97M-V, unless all three other functionals put another lower. PBE0, and r²SCAN more so, tend to spread a hole or an extra electron too widely, which makes such ions too stable. An anion counts only if it holds its electron, in ωB97M-V and at its own structure, since the energy of one that doesn't depends on the basis.", "CCSD(T)": "On BHandHLYP's determinant of the same state, in x2c-QZVPPall with diffuse s to f functions (on H, x2c-TZVPPall with diffuse s and p). The empty orbitals are cut to the natural ones with fillings over about 10⁻⁴, and MP2 adds the rest. The valence is correlated, with the outer core of groups 1 to 12 and the filled d shell of groups 13 and 14. It isn't extrapolated to a complete basis.", "shared_terms": "Every method's value includes the same spin–orbit shift, from two-component X2C with Boettger's screening, in a split-valence basis, with 30% exact and 70% non-collinear Slater exchange, whose spin part is scaled where a transition metal's spin would otherwise change. In tests that scaling itself lowered a state by up to 0.14 eV (2% of an ionisation energy), and which states had it isn't recorded. The shift can also miss much of a degenerate level's lowering, which matters most in small radicals of heavy metals. Adiabatic values and thresholds are for 0 K, with the same unscaled zero-point energies. Vertical ones have none. An affinity is positive where the anion lies below the neutral.", "neutrals_whose_search_was_refined_in_PBE0-D3(BJ)_in_dft": ["Mo(CO)2", "CO"]}, "checks_against_measurements": ["On 24 measured vertical ionisation energies of transition metals' compounds (d⁰ and d¹⁰ halides and oxides, metallocenes and two carbonyls), ωB97M-V is off by a mean of 0.22 eV (2.3%), which passes the limit of 5% that was set beforehand, as do its trends. It had no case like this one, so this counts as unchecked.", "On 23 measured adiabatic ionisation energies of transition metals' compounds (small oxides, carbonyls, Cp compounds and three monofluorides), ωB97M-V is off by a mean of 0.22 eV (2.9%), which passes the limit of 5% that was set beforehand, as do its trends. It had no case like this one, so this counts as unchecked.", "On 36 measured adiabatic electron affinities of transition metals' compounds (mostly oxides and carbonyls, with only two halides), ωB97M-V is off by a mean of 0.20 eV (9.8%), which passes the limit of 12% that was set beforehand, as do its trends. It had no case like this one, so this counts as unchecked.", "On 14 measured vertical detachment energies (two thirds of them of metal halides' closed-shell anions), ωB97M-V is off by a mean of 0.13 eV (2.7%), but that is too few to judge. It gave no value for 1 more. Its mean signed error is -2.0%, and its largest is 0.22 eV. Its differences between related molecules are 17% off, and 5 of the 5 that are clearly not zero have the right sign. The other methods' mean errors are PBE0-D3(BJ) 11.1% on 14, r²SCAN-D4 15.0% on 14, B2GP-PLYP-D3(BJ) 5.4% on 14, CCSD(T) 1.2% on 14.", "On 16 measured thresholds of dissociative ionisation (of halomethanes, three hydrides and three carbonyls), ωB97M-V is off by a mean of 0.25 eV (2.1%), which passes the limit of 3% that was set beforehand, as do its trends. It had no case like this one, so this counts as unchecked.", "Vertical affinities and the other thresholds have no check of their own."], "check_of_the_search": "120 of these molecules, of up to 25 atoms, were drawn at random and calculated again from other starts, with twice the search. Of 63 main-group ones, 59 kept their ionisation energies and adiabatic affinity within 0.05 eV (about 0.5% of an ionisation energy), and in 1 a value changed by over 0.2 eV or only one search found the ion. Of 57 with a transition metal, 54 kept their ionisation energies and adiabatic affinity within 0.05 eV (about 0.5% of an ionisation energy), and in none a value changed by over 0.2 eV or only one search found the ion.", "check_in_a_second_code": "Psi4 1.11 repeated ωB97M-V's single points for 56 small molecules drawn at random, from its own first guess and with no search for the electronic state. Of 99 adiabatic ionisation energies and affinities, 88 agree within 0.02 eV (about 0.2% of an ionisation energy, or 1% of an affinity), and 9 differ by over 0.1 eV. In 8 of those Psi4's total energies are the higher, as they would be if it stopped in a higher state. The median difference is 0.3 meV. ", "doubts": ["Some of these results are doubtful; see the notes after them."], "ionisation": {"vertical_ionisation_energy": {"eV": {"ωB97M-V": 8.42, "PBE0-D3(BJ)": 8.5, "r²SCAN-D4": 8.49, "B2GP-PLYP-D3(BJ)": 8.53, "CCSD(T)": 8.44}, "agreement": "They agree on its sign, and span 0.11 eV (1% of ωB97M-V's).", "of_which_eV": {"spin–orbit": 0.0}}, "adiabatic_ionisation_energy": {"eV": {"ωB97M-V": 7.79, "PBE0-D3(BJ)": 7.92, "r²SCAN-D4": 7.91, "B2GP-PLYP-D3(BJ)": 7.87, "CCSD(T)": 7.92}, "agreement": "They agree on its sign, and span 0.13 eV (2% of ωB97M-V's).", "of_which_eV": {"zero-point": 0.02, "spin–orbit": 0.0}}, "the_ion's_relaxation_from_the_neutral's_structure_in_ωB97M-V_eV": -0.65, "the_orbital_that_is_emptied_in_ωB97M-V": {"percent_on": {"Mo 4d": 52, "O 2p": 18, "C 2p": 15, "Cl 3p": 6, "Mo 5s": 5}, "rms_radius_Å": 1.9, "without_that_electron_it_is_a": "quintet"}}, "attachment": {"vertical_electron_affinity": {"eV": {"ωB97M-V": 1.93, "PBE0-D3(BJ)": 2.06, "r²SCAN-D4": 2.14, "B2GP-PLYP-D3(BJ)": 2.19, "CCSD(T)": 2.16}, "agreement": "They agree on its sign, and span 0.26 eV (13% of ωB97M-V's).", "of_which_eV": {"spin–orbit": 0.0}}, "adiabatic_electron_affinity": {"eV": {"ωB97M-V": 2.27, "PBE0-D3(BJ)": 2.45, "r²SCAN-D4": 2.54, "B2GP-PLYP-D3(BJ)": 2.69, "CCSD(T)": 2.57}, "agreement": "They agree on its sign, and span 0.42 eV (19% of ωB97M-V's).", "of_which_eV": {"zero-point": 0.0, "spin–orbit": 0.0}}, "anion's_vertical_detachment_energy": {"eV": {"ωB97M-V": 2.74, "PBE0-D3(BJ)": 2.83, "r²SCAN-D4": 2.87, "B2GP-PLYP-D3(BJ)": 3.08, "CCSD(T)": 2.94}, "agreement": "They agree on its sign, and span 0.34 eV (12% of ωB97M-V's).", "of_which_eV": {"spin–orbit": 0.0}}, "the_ion's_relaxation_from_the_neutral's_structure_in_ωB97M-V_eV": -0.35, "the_extra_electron's_orbital_in_the_relaxed_anion_in_ωB97M-V": {"percent_on": {"Mo 4d": 53, "O 2p": 21, "C 2p": 18, "Cl 3p": 4}, "rms_radius_Å": 1.8, "without_that_electron_it_is_a": "quartet"}}, "breaking": {"a_threshold_is": "The least energy that an electron has to bring, for two parts at rest in their lowest forms. An ion can appear later than that, since no barrier or rate of breaking is calculated, and attachment happens only at the molecule's resonances, which aren't calculated either. A negative threshold means that the step gives out energy. To break a bond into neutrals or an ion pair, an electron usually has to excite the molecule first, which can take several eV more than the energy given. Only the breaks that are listed were calculated, and another, such as one within a ligand or the loss of H2 or HX, may need less.", "breaks": [{"parts": [{"species": "Mo(CO)2", "name": "dicarbonylmolybdenum", "spins": {"Mo(CO)2": "triplet", "Mo(CO)2⁺": "sextet", "Mo(CO)2⁻": "doublet"}, "in_ωB97M-V_eV": {"adiabatic ionisation energy": 6.62, "adiabatic electron affinity": 1.09}}, {"species": "Cl", "name": "chlorine atom", "spins": {"Cl": "doublet", "Cl⁺": "triplet", "Cl⁻": "singlet"}, "in_ωB97M-V_eV": {"adiabatic ionisation energy": 12.99, "adiabatic electron affinity": 3.59}}], "thresholds": [{"bond dissociation energy at 0 K": "MoCl(CO)2 → Mo(CO)2 + Cl", "eV": {"ωB97M-V": 4.46, "PBE0-D3(BJ)": 4.31, "r²SCAN-D4": 4.32, "B2GP-PLYP-D3(BJ)": 4.17, "CCSD(T)": 4.3}, "agreement": "They agree on its sign, and span 0.29 eV (7% of ωB97M-V's).", "of_which_eV": {"zero-point": -0.02, "spin–orbit": -0.04}}, {"dissociative ionisation": "e⁻ + MoCl(CO)2 → Mo(CO)2⁺ + Cl + 2 e⁻", "eV": {"ωB97M-V": 11.09, "PBE0-D3(BJ)": 11.38, "r²SCAN-D4": 11.64, "B2GP-PLYP-D3(BJ)": 11.29, "CCSD(T)": 11.11}, "agreement": "They agree on its sign, and span 0.55 eV (5% of ωB97M-V's).", "of_which_eV": {"zero-point": -0.06, "spin–orbit": -0.04}, "dissociation_energy_of_MoCl(CO)2⁺_into_these_in_ωB97M-V_eV": 3.29}, {"dissociative ionisation": "e⁻ + MoCl(CO)2 → Mo(CO)2 + Cl⁺ + 2 e⁻", "eV": {"ωB97M-V": 17.45, "PBE0-D3(BJ)": 17.28, "r²SCAN-D4": 17.34, "B2GP-PLYP-D3(BJ)": 17.06, "CCSD(T)": 17.2}, "agreement": "They agree on its sign, and span 0.39 eV (2% of ωB97M-V's).", "of_which_eV": {"zero-point": -0.02, "spin–orbit": -0.01}, "dissociation_energy_of_MoCl(CO)2⁺_into_these_in_ωB97M-V_eV": 9.65}, {"dissociative attachment": "e⁻ + MoCl(CO)2 → Mo(CO)2⁻ + Cl", "eV": {"ωB97M-V": 3.37, "PBE0-D3(BJ)": 3.04, "r²SCAN-D4": 2.93, "B2GP-PLYP-D3(BJ)": 2.82, "CCSD(T)": 2.84}, "agreement": "They agree on its sign, and span 0.55 eV (16% of ωB97M-V's).", "of_which_eV": {"zero-point": -0.03, "spin–orbit": -0.04}, "dissociation_energy_of_MoCl(CO)2⁻_into_these_in_ωB97M-V_eV": 5.65}, {"dissociative attachment": "e⁻ + MoCl(CO)2 → Mo(CO)2 + Cl⁻", "eV": {"ωB97M-V": 0.88, "PBE0-D3(BJ)": 0.79, "r²SCAN-D4": 0.74, "B2GP-PLYP-D3(BJ)": 0.66, "CCSD(T)": 0.78}, "agreement": "They agree on its sign, and span 0.22 eV (25% of ωB97M-V's).", "of_which_eV": {"zero-point": -0.02, "spin–orbit": 0.0}, "dissociation_energy_of_MoCl(CO)2⁻_into_these_in_ωB97M-V_eV": 3.15}, {"ion pair": "e⁻ + MoCl(CO)2 → Mo(CO)2⁺ + Cl⁻ + e⁻", "eV": {"ωB97M-V": 7.5, "PBE0-D3(BJ)": 7.86, "r²SCAN-D4": 8.07, "B2GP-PLYP-D3(BJ)": 7.79, "CCSD(T)": 7.58}, "agreement": "They agree on its sign, and span 0.57 eV (8% of ωB97M-V's).", "of_which_eV": {"zero-point": -0.06, "spin–orbit": 0.0}}]}, {"parts": [{"species": "MoCl(CO)", "name": "carbonylchloromolybdenum", "spins": {"MoCl(CO)": "sextet", "MoCl(CO)⁺": "quintet", "MoCl(CO)⁻": "quintet"}, "in_ωB97M-V_eV": {"adiabatic ionisation energy": 7.93, "adiabatic electron affinity": 1.29}}, {"species": "CO", "name": "carbon monoxide", "spins": {"CO": "singlet", "CO⁺": "doublet"}, "in_ωB97M-V_eV": {"adiabatic ionisation energy": 14.21}, "notes": ["No form of CO⁻ was found that holds its electron and lies less than 1 eV above CO, in ωB97X-D3(BJ) and without zero-point energy."]}], "thresholds": [{"bond dissociation energy at 0 K": "MoCl(CO)2 → MoCl(CO) + CO", "eV": {"ωB97M-V": 1.16, "PBE0-D3(BJ)": 1.43, "r²SCAN-D4": 1.53, "B2GP-PLYP-D3(BJ)": 1.44, "CCSD(T)": 1.22}, "agreement": "They agree on its sign, and span 0.37 eV (32% of ωB97M-V's).", "of_which_eV": {"zero-point": -0.09, "spin–orbit": 0.0}}, {"dissociative ionisation": "e⁻ + MoCl(CO)2 → MoCl(CO)⁺ + CO + 2 e⁻", "eV": {"ωB97M-V": 9.09, "PBE0-D3(BJ)": 9.51, "r²SCAN-D4": 9.69, "B2GP-PLYP-D3(BJ)": 9.42, "CCSD(T)": 9.27}, "agreement": "They agree on its sign, and span 0.60 eV (7% of ωB97M-V's).", "of_which_eV": {"zero-point": -0.08, "spin–orbit": 0.0}, "dissociation_energy_of_MoCl(CO)2⁺_into_these_in_ωB97M-V_eV": 1.29}, {"dissociative ionisation": "e⁻ + MoCl(CO)2 → MoCl(CO) + CO⁺ + 2 e⁻", "eV": {"ωB97M-V": 15.37, "PBE0-D3(BJ)": 15.41, "r²SCAN-D4": 15.36, "B2GP-PLYP-D3(BJ)": 15.47, "CCSD(T)": 15.21}, "agreement": "They agree on its sign, and span 0.26 eV (2% of ωB97M-V's).", "of_which_eV": {"zero-point": -0.08, "spin–orbit": 0.0}, "dissociation_energy_of_MoCl(CO)2⁺_into_these_in_ωB97M-V_eV": 7.58}, {"dissociative attachment": "e⁻ + MoCl(CO)2 → MoCl(CO)⁻ + CO", "eV": {"ωB97M-V": -0.14, "PBE0-D3(BJ)": 0.0, "r²SCAN-D4": 0.05, "B2GP-PLYP-D3(BJ)": 0.13, "CCSD(T)": -0.25}, "agreement": "They disagree on its sign, and span 0.38 eV (271% of ωB97M-V's).", "of_which_eV": {"zero-point": -0.1, "spin–orbit": 0.0}, "dissociation_energy_of_MoCl(CO)2⁻_into_these_in_ωB97M-V_eV": 2.14}, {"ion pair": "e⁻ + MoCl(CO)2 → MoCl(CO)⁻ + CO⁺ + e⁻", "eV": {"ωB97M-V": 14.08, "PBE0-D3(BJ)": 13.97, "r²SCAN-D4": 13.88, "B2GP-PLYP-D3(BJ)": 14.16, "CCSD(T)": 13.74}, "agreement": "They agree on its sign, and span 0.42 eV (3% of ωB97M-V's).", "of_which_eV": {"zero-point": -0.1, "spin–orbit": 0.0}}]}], "notes": ["In ωB97M-V the lowest dissociative ionisation here is e⁻ + MoCl(CO)2 → MoCl(CO)⁺ + CO + 2 e⁻, at 9.09 eV. It's the lowest in the other methods too.", "In ωB97M-V the lowest dissociative attachment here is e⁻ + MoCl(CO)2 → MoCl(CO)⁻ + CO, at -0.14 eV. It's the lowest in the other methods too."]}, "structures": [{"species": "MoCl(CO)2", "spin": "quartet", "⟨S²⟩_in_ωB97M-V": 3.77, "spins_relaxed": ["doublet", "quartet", "sextet"], "electronic_energies_of_other_low_spins_over_this_one_eV": {"doublet": {"ωB97M-V": 0.17, "PBE0-D3(BJ)": 0.12, "r²SCAN-D4": 0.04, "B2GP-PLYP-D3(BJ)": -0.02}}, "starts_relaxed": {"by the learned potential": 42, "by DFT": 15}, "in_ωB97X-D3(BJ)": {"parts": [{"part": "Mo", "count": 1, "Hirshfeld_charge_e": 0.44, "Hirshfeld_spin": 2.53}, {"part": "Cl", "count": 1, "distances_Å": {"Mo–Cl": 2.311}, "Hirshfeld_charge_e": -0.29, "Hirshfeld_spin": 0.07}, {"part": "CO", "count": 2, "distances_Å": {"Mo–C": 1.997}, "Hirshfeld_charge_e": -0.08, "Hirshfeld_spin": 0.2}], "angles_degrees": {"C–Mo–C": [83], "C–Mo–Cl": [137, 140]}, "zero_point_energy_eV": 0.458, "harmonic_wavenumbers_cm⁻¹": "41 44 90 346 360 380 403 455 465 622 2057 2126", "atoms_Å": "Mo 0.000 0.000 0.000; Cl -0.760 0.663 -2.080; C -0.724 -0.532 1.784; O -1.160 -0.833 2.796; C 1.758 -0.316 0.887; O 2.776 -0.490 1.375"}}, {"species": "MoCl(CO)2⁺", "spin": "triplet", "⟨S²⟩_in_ωB97M-V": 2.01, "spins_relaxed": ["singlet", "triplet", "quintet"], "electronic_energies_of_other_low_spins_over_this_one_eV": {"quintet": {"ωB97M-V": 0.1, "PBE0-D3(BJ)": 0.24, "r²SCAN-D4": 0.36, "B2GP-PLYP-D3(BJ)": 0.24}, "singlet": {"ωB97M-V": 0.27, "PBE0-D3(BJ)": 0.27, "r²SCAN-D4": 0.26, "B2GP-PLYP-D3(BJ)": 0.27, "note": "This is a mixture of spins (⟨S²⟩ is 1.00 in ωB97M-V), so the pure singlet's gap may differ much. It's probably about twice as large."}}, "starts_relaxed": {"by the learned potential": 54, "by DFT": 22}, "in_ωB97X-D3(BJ)": {"parts": [{"part": "Mo", "count": 1, "Hirshfeld_charge_e": 0.79, "Hirshfeld_spin": 1.57}, {"part": "Cl", "count": 1, "distances_Å": {"Mo–Cl": 2.19}, "Hirshfeld_charge_e": -0.04, "Hirshfeld_spin": 0.23}, {"part": "CO", "count": 2, "distances_Å": {"Mo–C": 2.011}, "Hirshfeld_charge_e": 0.12, "Hirshfeld_spin": 0.1}], "angles_degrees": {"C–Mo–C": [89], "C–Mo–Cl": [98]}, "zero_point_energy_eV": 0.477, "harmonic_wavenumbers_cm⁻¹": "86 87 96 364 377 379 404 415 472 576 2201 2244", "atoms_Å": "Mo 0.000 0.000 0.000; Cl -0.484 -0.927 -1.924; C -1.027 -1.264 1.180; O -1.599 -2.013 1.796; C 1.671 -1.046 0.397; O 2.585 -1.676 0.582"}}, {"species": "MoCl(CO)2⁻", "spin": "triplet", "⟨S²⟩_in_ωB97M-V": 2.01, "spins_relaxed": ["singlet", "triplet", "quintet"], "electronic_energies_of_other_low_spins_over_this_one_eV": {"singlet": {"ωB97M-V": 0.19, "PBE0-D3(BJ)": 0.2, "r²SCAN-D4": 0.12, "B2GP-PLYP-D3(BJ)": 0.13, "note": "This is a mixture of spins (⟨S²⟩ is 0.66 in ωB97M-V), so the pure singlet's gap may differ much."}}, "starts_relaxed": {"by the learned potential": 54, "by DFT": 16}, "in_ωB97X-D3(BJ)": {"parts": [{"part": "Mo", "count": 1, "Hirshfeld_charge_e": 0.18, "Hirshfeld_spin": 1.83}, {"part": "Cl", "count": 1, "distances_Å": {"Mo–Cl": 2.419}, "Hirshfeld_charge_e": -0.45, "Hirshfeld_spin": 0.02}, {"part": "CO", "count": 2, "distances_Å": {"Mo–C": 1.908}, "Hirshfeld_charge_e": -0.37, "Hirshfeld_spin": 0.08}], "angles_degrees": {"C–Mo–C": [71], "C–Mo–Cl": [144, 145]}, "zero_point_energy_eV": 0.461, "harmonic_wavenumbers_cm⁻¹": "50 68 121 300 415 491 497 522 554 670 1803 1952", "atoms_Å": "Mo 0.000 0.000 0.000; Cl -0.807 0.646 -2.187; C -0.518 -0.508 1.765; O -0.787 -0.824 2.863; C 1.564 -0.321 1.044; O 2.497 -0.530 1.724"}}], "notes_on_the_results": {"doubts": ["ωB97M-V is 0.54 eV from CCSD(T) for e⁻ + MoCl(CO)2 → Mo(CO)2⁻ + Cl, so the main value is unsure.", "CCSD(T) is unsure, since its triples move it by 0.63 eV for e⁻ + MoCl(CO)2 → Mo(CO)2⁺ + Cl + 2 e⁻.", "The methods disagree on the spin of MoCl(CO)2: the doublet is lower in B2GP-PLYP-D3(BJ), by up to 0.02 eV. The relaxed MoCl(CO)2 is taken as the quartet in every method.", "The quintet of MoCl(CO)2⁺ lies too close to its triplet to be sure of its spin.", "The singlet of Mo(CO)2 lies too close to its triplet to be sure of its spin."]}, "run_times": ["search over shapes, conformers and spins, with the learned potential OrbMol-v2, 2 runs (4 to 6 atoms): 29 to 60 s each on 4 vCPUs (AMD EPYC).", "ωB97X-D3(BJ) relaxations of a neutral species, with its vibrations, and its single points in four functionals and with spin–orbit coupling, and its ions at that structure, its Hartree–Fock orbitals and its dipole in small fields, in PySCF (6 atoms): 1,516 s on 8 vCPUs (AMD EPYC).", "CCSD(T) in a quadruple-zeta basis, in PySCF, 12 runs (5 to 6 atoms): 357 to 3,439 s each on 16 vCPUs (AMD EPYC, Intel Xeon).", "search over the ions' shapes, conformers and spins, with the learned potential OrbMol-v2, 3 runs (4 to 6 atoms): 32 to 53 s each on 4 vCPUs (AMD EPYC, Intel Xeon).", "ωB97X-D3(BJ) relaxations of a cation, with its vibrations, and its single points in four functionals and with spin–orbit coupling, in PySCF (6 atoms): 1,615 s on 8 vCPUs (AMD EPYC).", "ωB97X-D3(BJ) relaxations of an anion, with its vibrations, and its single points in four functionals and with spin–orbit coupling, in PySCF (6 atoms): 1,561 s on 8 vCPUs (AMD EPYC).", "ωB97X-D3(BJ) relaxations of a neutral species, with its vibrations, and its single points in four functionals and with spin–orbit coupling, and its ions at that structure, its Hartree–Fock orbitals and its dipole in small fields, in PySCF, 4 runs (1 to 5 atoms): 20 to 993 s each on 4 vCPUs (AMD EPYC).", "ωB97X-D3(BJ) relaxations of a cation, with its vibrations, and its single points in four functionals and with spin–orbit coupling, in PySCF, 4 runs (1 to 5 atoms): 14 to 867 s each on 4 vCPUs (AMD EPYC, Intel Xeon).", "ωB97X-D3(BJ) relaxations of an anion, with its vibrations, and its single points in four functionals and with spin–orbit coupling, in PySCF, 3 runs (1 to 5 atoms): 13 to 1,333 s each on 4 vCPUs (AMD EPYC).", "CCSD(T) in a quadruple-zeta basis, in PySCF, 5 runs (1 to 2 atoms): 6 to 11 s each on 4 vCPUs (AMD EPYC).", "CCSD(T) in a quadruple-zeta basis, in PySCF, 6 runs (4 atoms): 299 to 1,026 s each on 8 vCPUs (AMD EPYC, Intel Xeon).", "ωB97X-D3(BJ) relaxations of an anion, in PySCF (2 atoms): 14 s on 4 vCPUs (AMD EPYC)."]}